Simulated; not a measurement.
{"formula": "NiSiSe3", "space_group": "C2/m", "property": "electric field gradients and quadrupole couplings", "method": {"name": "r²SCAN+rVV10", "program": "our DFT code", "known_error": "In our tests on 74 crystals, 83 quadrupole couplings of various elements lay typically 10% from the measured ones, and within 25% four times in five, though small ones can be far off."}, "notes": ["The gradients are for atoms at rest. Vzz is the tensor's principal value of largest size. A coupling is the size of eQVzz/h, for the isotope's tabulated quadrupole moment Q (Stone, IAEA, INDC(NDS)-0833, 2021). A site's number counts its element's sites in the structure's order.", "The gradient at Ni is less sure than the known error says. In our repeats of gradients over 0.3 × 10²¹ V/m² that passed our other checks, our DFT code's and VASP's sizes differed by over a quarter at 17 of 48 sites of Ni and 12 of 44 of Ir, against 4% of all others."], "caution": "The crystal's structure or ground state is in some doubt; see the notes after the results.", "structure": {"cell": {"a": 14.608, "b": 3.471, "c": 9.263, "beta": 104.57}, "sites": [["Ni", "4i", 0.1121, 0, 0.4678], ["Si", "4i", 0.414, 0, 0.2052], ["Se", "4i", 0.1286, 0, 0.9575], ["Se", "4i", 0.3215, 0, 0.3716], ["Se", "4i", 0.425, 0, 0.703]], "relaxed_in": "r²SCAN+rVV10", "starting_structure": "a calculated one from the Alexandria database"}, "values": {"sites": {"Ni": {"Vzz_1e21_V_per_m2": -13.2, "asymmetry": 0.02, "Vzz_axis": "at 84° to its shortest bond (to Se)", "isotope": "61Ni", "quadrupole_coupling_size_MHz": 51.7, "highest_NQR_line_MHz": 25.8}, "Si": {"Vzz_1e21_V_per_m2": -0.76, "asymmetry": 0.16}, "Se1": {"Vzz_1e21_V_per_m2": -35.6, "asymmetry": 0.34}, "Se2": {"Vzz_1e21_V_per_m2": 18.0, "asymmetry": 0.25}, "Se3": {"Vzz_1e21_V_per_m2": 19.0, "asymmetry": 0.4}}}, "ground_state": {"method": "r²SCAN+rVV10", "program": "our DFT code", "energy_above_hull_meV_per_atom": 56, "magnetic_order": "none"}, "notes_on_the_results": {"notes": ["By Löwdin's projections, Ni's d orbitals hold 8.86 electrons, and dxy + dx²−y² − (dxz + dyz)/2 − dz² is −0.75, with z along the axis of Vzz. These counts move charge from anions to cations, so they compare only between sites with like neighbours, and to about 0.03 electron. A positive imbalance makes Vzz more positive, but uneven p orbitals, which aren't counted, often outweigh it.", "The remaining notes are on the crystal's structure and ground state.", "The crystal's relaxation moved far from the starting structure.", "At its size, the gap in r²SCAN+rVV10 is typically 20 to 40% too narrow, by our tests, and can be under half the real one."]}, "run_times": {"this_property": ["Our DFT code, r²SCAN+rVV10 single point with electric field gradients (10 atoms, 180 k-points): 9 s on 16 vCPUs (AMD EPYC).", "Our DFT code, r²SCAN+rVV10 single point (10 atoms, 180 k-points): 14 s on 16 vCPUs (AMD EPYC).", "Together these used 6.1 vCPU-minutes."]}}